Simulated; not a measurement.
{"formula": "AgTeSe2", "space_group": "I4mm", "property": "Bader charges", "method": {"name": "r²SCAN, with Bader's analysis of the density", "program": "our DFT code", "known_error": "In our tests on over 100 crystals, our DFT code's and VASP's mean charges of an element differed by 0.01 e in the median, and by about 0.3 e at most, in perchlorates, where our DFT code's match a calculation with all the electrons."}, "notes": ["A Bader charge is not an oxidation state: in a salt it's usually smaller, and in an alloy it also counts how the atoms share the space.", "Our own script averages the atoms' charges, and gives any maximum of the density on a bond between two like atoms of a non-metal or metalloid to those atoms.", "Electrons between the atoms, as in an electride, count as an atom's unless the density has a maximum there.", "The values leave out spin–orbit coupling."], "caution": "The crystal's structure or ground state is in some doubt; see the notes after the results.", "structure": {"cell": {"a": 4.113, "c": 11.483}, "sites": [["Ag", "2a", 0, 0, 0], ["Te", "2a", 0, 0, 0.2616], ["Se", "2a", 0, 0, 0.4917], ["Se", "2a", 0, 0, 0.7546]], "relaxed_in": "r²SCAN", "starting_structure": "a calculated one from the Alexandria database"}, "values": {"mean_charges_e": {"Ag": 0.39, "Te": 0.4, "Se": -0.39}, "mean_basin_volumes_Å3": {"Ag": 20.3, "Te": 26.2, "Se": 25.3}}, "ground_state": {"method": "r²SCAN", "program": "our DFT code", "energy_above_hull_meV_per_atom": 69, "magnetic_order": "none"}, "notes_on_the_results": {"notes": ["The remaining notes are on the crystal's structure and ground state.", "The crystal's relaxation began in space group Imm2 with 4 atoms in the primitive cell, and ended within 0.03 Å of the higher symmetry of space group I4mm.", "Another structure of this formula, one from Alexandria in space group P4/mmm, lies 19 meV per atom below the crystal."]}, "run_times": {"this_property": ["Our DFT code, r²SCAN single point with Bader charges (4 atoms, 2,048 k-points): 41 s on 4 vCPUs (Intel Xeon)."]}}